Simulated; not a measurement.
{"formula": "Mn3Fe2Ge3", "space_group": "P6_3/mcm", "property": "orbital make-up of the electronic states", "method": {"name": "r²SCAN, with Löwdin's projections of the states", "program": "our DFT code", "known_error": "In our tests on 61 crystals, our DFT code and VASP agreed within 0.05 eV on a centre and 1 point on a share nine times in ten, but another choice of orbitals often changes a share by 10 to 60% of itself, and typically moves a centre by 0.1 eV, or by 0.3 for an early metal's d and 0.7 for a metal's p."}, "notes": ["Our DFT code projects the states on free atoms' orbitals, made orthogonal by Löwdin's method, and our own script averages over energy, so counts and shares are approximate.", "A shell's centre is the mean energy of the middle 80% of its filled states, over all its element's atoms, and its marks are the means around their 10% and 90% points. Its count includes its share of the bonds, so a formally empty shell has one too.", "Energies are from the Fermi level, and states are counted down to −12 eV, or −17 for Ge 4s and Ge 4p. A shell may have gaps between its marks, so its centre is a mean and needn't be a level. Weight in a distant band can pull a mark far out, and the centre too.", "Densities of states are of both spins, and are converged to about 5%, except beside narrow peaks and in dips. Those at the Fermi level are averaged over about 0.1 eV, so beside a steep edge they take in its tail.", "The rest of the states lies in shells that aren't named, such as most elements' outer s, or in no orbital, as between the atoms. Most metals' empty p shells aren't projected on, so their neighbours' counts and shares take in part of that weight.", "The remaining notes are on the crystal's structure and ground state.", "r²SCAN puts the magnetic metals Cr, Fe and Co too low in energy beside many of their compounds, so one that has been made can seem unstable, most of all where that element is among its competing phases.", "r²SCAN can give a metal moments that are too large, or that the real one lacks, and can choose the wrong order.", "r²SCAN's large moments on Mn made several metals' volumes over 5% too large in our tests."], "values": {"filled_shells": {"Mn 3d": {"electrons_per_atom": 5.7, "centre_eV": -2.96, "lower_mark_eV": -4.8, "upper_mark_eV": -1.2}, "Fe 3d": {"electrons_per_atom": 6.9, "centre_eV": -2.82, "lower_mark_eV": -5.0, "upper_mark_eV": -0.9}, "Ge 4s": {"electrons_per_atom": 1.5, "centre_eV": -9.92, "lower_mark_eV": -12.1, "upper_mark_eV": -4.6}, "Ge 4p": {"electrons_per_atom": 3.3, "centre_eV": -4.44, "lower_mark_eV": -7.7, "upper_mark_eV": -1.6}}, "states_at_the_fermi_level_per_eV_per_atom": 0.44, "mean_states_per_eV_per_atom_in_ranges_from_the_fermi_level": {"−1.5 to 0 eV": 0.53, "−0.3 to 0 eV": 0.39, "0 to 0.3 eV": 0.52, "0 to 1.5 eV": 0.77}, "shares_at_the_fermi_level_percent": {"Fe 3d": 38, "Mn 3d": 37, "Ge 4p": 14, "Ge 4s": 4, "the rest": 7}, "states_at_the_fermi_level_per_eV_per_atom_of_its_element": {"Mn 3d": 0.44, "Fe 3d": 0.67, "Ge 4s": 0.046, "Ge 4p": 0.16}}, "structure": {"cell": {"a": 7.183, "c": 4.895}, "sites": [["Mn", "6g", 0.2432, 0, 0.25], ["Fe", "4d", "1/3", "2/3", 0], ["Ge", "6g", 0.6061, 0, 0.25]], "relaxed_in": "r²SCAN", "starting_structure": "a calculated one from the Alexandria database"}, "ground_state": {"method": "r²SCAN", "program": "our DFT code", "energy_above_hull_meV_per_atom": 15, "magnetic_order": "ferromagnetic"}, "notes_on_the_results": {"notes": ["Within 1.5 eV of the Fermi level the density of states, per eV and atom and averaged over about 0.1 eV, is highest (1.07) at +1.20 eV. Within 1.5 eV of the Fermi level it is lowest (0.37) at −0.60 eV."]}, "run_times": {"this_property": ["Our DFT code, r²SCAN single point with density of states (16 atoms, 252 k-points, 1,694-point k-mesh for the density of states, spin-polarised): 66 s on 16 vCPUs (AMD EPYC)."]}}